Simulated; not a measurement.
{"material": "amorphous SiO₂/largely crystalline HfO₂ with an oxide layer of Ta", "family": "dipole layers between amorphous silica and largely crystalline hafnia", "design": {"dopant": "Ta", "codopant": null, "share": 50}, "added_cations_1e14_per_cm2": {"Ta": 7.26}, "method": "Learned potentials made this structure. NEP89 quenched the two films, and PET-MAD relaxed them, and then, with every mass set to 25 u, melted the middle of the stack at 5000 K, held it at 3200 K for 4.5 ps, cooled it to 1400 K in 9 ps and then to 100 K, and relaxed it. r²SCAN at 500 eV (PAW, Γ point, dipole correction) then relaxed it for up to 12 steps, towards 0.12 eV/Å. Atoms tagged 0 stayed where the potentials put them, and those tagged 2 moved as one body. The undoped stacks' and crystalline oxides' values were calculated beforehand in the DFT code, with the same PAW files. A threshold shift is the vacuum step of a blank, which is the same stack with a layer of HfO₂, less this stack's.", "check_against_measurements": "This method missed its check: for six elements, differences between mean shifts were 0.32 V off, where 0.25 was allowed and predicting no change gives 0.44. That supports a large change's direction, and not its size. The other quantities are unchecked.", "limits": "There is no silicon channel, gate metal or fixed charge, and the layer was put at the interface by hand. The potentials have no explicit long-range electrostatics. PET-MAD's energies favour large dipoles more than r²SCAN's do, so it probably exaggerates differences between layers. The slab's free faces can set its gap. The melt's height is fixed by an assumed volume for each oxide, which the added thickness mostly repeats.", "note": "This is one small glass. Its step scatters from glass to glass by 0.6 to 1.2 V, depending on the layer, so only the mean of many is a prediction. A state's shares are as the DFT code divides it among the atoms, and another division would give other shares.", "zero_of_the_shifts": "The blank only adds HfO₂ to HfO₂, which should shift nothing, yet its vacuum step lies 0.26 ± 0.05 V from that of the stack with no layer, for an unknown cause. So the zero of these shifts is unsure by about that much, and those from the blank were mostly more negative than the measured ones. This layer's mean shift is negative from the blank and positive from the stack with no layer, so the calculation doesn't show which way it moves a threshold.", "threshold_shift_of_all_cells_V": {"mean": -0.119, "standard_error": 0.067, "cells": 127, "mean_from_the_stack_with_no_layer": 0.142}, "r2SCAN": {"vacuum_step_hafnia_less_silica_eV": -1.744, "slab_gap_eV": 3.809, "highest_filled_state_shares": {"O": 0.97, "Si": 0.0, "Hf": 0.01, "Ta": 0.02}, "lowest_empty_state_shares": {"O": 0.33, "Si": 0.01, "Hf": 0.08, "Ta": 0.58}, "threshold_shift_V": 0.641, "largest_force_left_eV_per_angstrom": 0.084, "dopants": {"Ta": {"effective_coordination_number": 4.75, "oxygen_bond_angstrom": 1.927, "share_of_its_oxygens_on_Si": 0.24, "share_of_its_oxygens_on_Hf": 0.62}}, "Si_O_Si_bridges": 44, "oxygens_on_one_Si": 8, "O_O_bonds": 0}, "structure_from_the_learned_potentials": {"cell_angstrom": [10.5, 10.5, 30.0], "elements": "O Si O Si O O Si Si O Si O Si O O O O Si O O O O Si Si O O O Si O O O O O Si O O O O Si O O O O Si O O Si Si Si O O O Si O O Si O O O O O O Si Si O O O O O Si Si Si Si O O O O O Hf O Hf O Hf O O O O Hf O O O Hf O O O Hf Hf O O O O O Hf O O O Hf O O O O O Hf Hf Hf Hf Hf Hf O O Hf O O O O Hf Hf O Hf O O Hf O Hf O O O O Hf Hf Hf O O O O O O O O O O Ta O Ta O O O O O O Ta Ta O Ta Ta O O Ta O O Ta O O", "tags": "1100011110000011101010000110011010101000100101000000110010011111111111001212111211112212122112111112212212221221121221222122121222221111221212111111111111111111111111111111", "positions_angstrom": [[1.578, 9.644, 12.903], [6.769, 2.789, 11.302], [5.775, 4.204, 5.625], [0.482, 7.724, 6.268], [7.397, 4.171, 7.635], [2.717, 3.652, 10.057], [5.402, 9.474, 10.934], [6.877, 9.972, 13.646], [2.575, 3.733, 12.756], [7.151, 4.893, 6.188], [1.87, 5.605, 8.504], [2.647, 4.184, 8.514], [4.549, 8.046, 6.526], [10.038, 4.964, 7.5], [6.861, 2.858, 9.707], [6.443, 5.732, 11.062], [6.253, 6.853, 9.932], [0.224, 9.252, 5.724], [7.683, 7.612, 9.697], [6.677, 8.81, 7.639], [5.554, 1.754, 11.654], [1.114, 0.074, 6.176], [10.056, 5.0, 5.868], [2.691, 8.866, 8.429], [0.391, 0.531, 7.545], [6.185, 3.868, 12.49], [1.99, 3.067, 11.386], [0.072, 7.45, 7.844], [1.223, 1.496, 5.395], [10.35, 6.183, 10.052], [10.404, 0.802, 12.153], [8.544, 4.627, 5.364], [2.562, 9.112, 9.984], [0.797, 4.043, 5.388], [0.362, 3.159, 11.24], [3.434, 2.932, 5.679], [6.631, 10.029, 9.969], [5.918, 7.465, 7.157], [4.088, 4.281, 7.778], [10.306, 6.548, 5.386], [6.697, 8.947, 14.838], [8.363, 1.619, 7.73], [0.286, 5.98, 8.524], [8.295, 2.458, 11.785], [2.669, 10.062, 6.23], [5.701, 5.522, 12.536], [9.507, 0.617, 8.352], [7.537, 9.067, 8.985], [5.611, 6.534, 8.449], [2.092, 7.518, 6.216], [8.942, 9.605, 8.457], [4.738, 3.371, 6.582], [4.099, 5.681, 12.26], [9.68, 1.342, 9.775], [7.131, 2.637, 8.119], [1.788, 3.089, 7.642], [10.253, 7.988, 12.002], [5.706, 2.26, 7.352], [6.842, 6.506, 6.22], [2.38, 5.956, 14.348], [3.876, 9.902, 10.582], [9.739, 1.98, 11.235], [2.65, 5.365, 12.878], [6.553, 1.071, 14.099], [9.015, 5.195, 21.014], [5.251, 7.894, 10.638], [5.779, 9.693, 12.479], [1.372, 10.168, 10.282], [1.436, 0.268, 11.786], [0.713, 7.001, 11.188], [1.808, 2.898, 6.004], [3.081, 8.616, 6.864], [4.153, 8.847, 15.417], [2.108, 8.728, 24.632], [9.104, 0.082, 20.805], [5.608, 8.726, 24.628], [9.409, 9.151, 17.16], [0.45, 1.045, 20.514], [9.198, 7.639, 20.958], [3.859, 2.328, 24.194], [7.527, 6.8, 16.147], [3.852, 1.052, 20.453], [4.373, 4.744, 18.794], [0.1, 0.112, 14.798], [3.861, 3.798, 22.803], [7.36, 3.797, 22.812], [4.334, 3.978, 16.611], [2.117, 6.285, 24.576], [6.082, 3.305, 17.32], [0.358, 3.801, 22.816], [7.358, 2.324, 24.199], [2.412, 2.274, 19.687], [5.562, 10.284, 20.979], [9.108, 6.284, 24.584], [3.994, 6.063, 20.394], [10.444, 0.478, 16.672], [0.578, 2.351, 17.143], [0.12, 5.938, 16.087], [2.136, 5.42, 20.97], [2.112, 3.476, 24.624], [7.362, 1.072, 22.612], [2.211, 9.04, 18.609], [3.867, 6.326, 22.618], [0.351, 1.075, 22.618], [3.599, 7.763, 19.398], [5.611, 4.915, 23.1], [0.356, 9.046, 22.818], [7.361, 6.324, 22.621], [7.672, 2.462, 19.15], [3.857, 9.046, 22.811], [9.106, 3.475, 24.632], [9.46, 8.844, 19.274], [0.223, 6.205, 20.424], [3.86, 7.577, 24.205], [6.991, 1.459, 17.343], [0.358, 7.58, 24.212], [9.108, 4.916, 23.108], [5.49, 0.42, 16.54], [5.61, 1.032, 24.564], [7.359, 7.576, 24.208], [3.857, 1.071, 22.612], [0.646, 5.064, 18.822], [7.361, 9.044, 22.814], [5.61, 6.282, 24.578], [5.515, 8.843, 19.21], [0.357, 2.328, 24.202], [5.45, 2.298, 20.38], [5.609, 10.16, 23.095], [0.36, 6.327, 22.626], [9.106, 8.727, 24.636], [2.107, 10.163, 23.101], [5.606, 3.474, 24.625], [6.214, 3.971, 19.305], [2.136, 10.442, 20.973], [5.654, 7.403, 20.702], [7.28, 5.603, 19.061], [2.107, 1.036, 24.569], [9.107, 10.164, 23.102], [7.174, 1.067, 20.481], [2.112, 4.917, 23.102], [9.863, 8.032, 14.773], [9.105, 1.033, 24.575], [4.27, 6.004, 16.109], [5.702, 4.982, 21.039], [10.407, 2.731, 19.766], [2.015, 7.638, 17.172], [4.884, 3.491, 14.703], [3.75, 0.942, 14.16], [5.996, 6.383, 13.845], [6.858, 0.054, 18.787], [9.232, 7.276, 16.508], [7.49, 8.318, 19.474], [7.515, 6.663, 20.578], [2.419, 1.538, 11.691], [2.071, 7.72, 10.629], [2.33, 4.428, 17.016], [3.91, 10.272, 18.885], [5.624, 8.034, 17.43], [8.645, 1.271, 16.464], [5.54, 7.545, 15.615], [1.241, 3.344, 18.527], [9.506, 6.978, 18.39], [5.088, 2.075, 13.526], [10.154, 9.308, 13.482], [0.866, 8.087, 19.795], [8.374, 9.892, 13.068], [3.722, 0.302, 15.99], [2.079, 10.248, 16.853], [1.35, 5.81, 12.062], [1.982, 6.093, 16.182], [0.399, 10.418, 18.82], [3.515, 2.1, 16.658]]}, "structure_after_r2SCAN": {"cell_angstrom": [10.5, 10.5, 30.0], "elements": "O Si O Si O O Si Si O Si O Si O O O O Si O O O O Si Si O O O Si O O O O O Si O O O O Si O O O O Si O O Si Si Si O O O Si O O Si O O O O O O Si Si O O O O O Si Si Si Si O O O O O Hf O Hf O Hf O O O O Hf O O O Hf O O O Hf Hf O O O O O Hf O O O Hf O O O O O Hf Hf Hf Hf Hf Hf O O Hf O O O O Hf Hf O Hf O O Hf O Hf O O O O Hf Hf Hf O O O O O O O O O O Ta O Ta O O O O O O Ta Ta O Ta Ta O O Ta O O Ta O O", "tags": "1100011110000011101010000110011010101000100101000000110010011111111111001212111211112212122112111112212212221221121221222122121222221111221212111111111111111111111111111111", "positions_angstrom": [[1.68, 9.495, 12.852], [6.807, 2.61, 11.315], [5.775, 4.204, 5.625], [0.482, 7.724, 6.268], [7.397, 4.171, 7.635], [2.722, 3.6, 10.047], [5.46, 9.356, 11.006], [7.034, 9.631, 13.733], [2.632, 3.644, 12.753], [7.151, 4.893, 6.188], [1.87, 5.605, 8.504], [2.647, 4.184, 8.514], [4.549, 8.046, 6.526], [10.038, 4.964, 7.5], [6.851, 2.76, 9.718], [6.553, 5.63, 11.011], [6.315, 6.786, 9.919], [0.224, 9.252, 5.724], [7.714, 7.587, 9.655], [6.677, 8.81, 7.639], [5.702, 1.475, 11.736], [1.114, 0.074, 6.176], [10.056, 5.0, 5.868], [2.691, 8.866, 8.429], [0.391, 0.531, 7.545], [6.196, 3.698, 12.42], [2.045, 2.975, 11.39], [0.072, 7.45, 7.844], [1.223, 1.496, 5.395], [10.386, 6.096, 10.067], [10.464, 0.709, 12.196], [8.544, 4.627, 5.364], [2.605, 9.049, 9.998], [0.797, 4.043, 5.388], [0.417, 3.064, 11.27], [3.434, 2.932, 5.679], [6.647, 9.968, 10.023], [5.918, 7.465, 7.157], [4.088, 4.281, 7.778], [10.306, 6.548, 5.386], [6.879, 8.525, 14.862], [8.363, 1.619, 7.73], [0.286, 5.98, 8.524], [8.338, 2.323, 11.8], [2.669, 10.062, 6.23], [5.771, 5.321, 12.441], [9.507, 0.617, 8.352], [7.537, 9.067, 8.985], [5.611, 6.534, 8.449], [2.092, 7.518, 6.216], [8.942, 9.605, 8.457], [4.738, 3.371, 6.582], [4.189, 5.549, 12.126], [9.71, 1.283, 9.795], [7.131, 2.637, 8.119], [1.788, 3.089, 7.642], [10.322, 7.864, 11.979], [5.706, 2.26, 7.352], [6.842, 6.506, 6.22], [2.692, 5.814, 14.35], [3.931, 9.781, 10.655], [9.798, 1.881, 11.27], [2.777, 5.263, 12.847], [6.719, 0.704, 14.26], [9.358, 4.416, 21.149], [5.322, 7.785, 10.687], [5.914, 9.471, 12.555], [1.419, 10.108, 10.29], [1.481, 0.176, 11.805], [0.799, 6.891, 11.175], [1.808, 2.898, 6.004], [3.081, 8.616, 6.864], [4.383, 8.34, 15.513], [2.445, 7.939, 24.758], [9.428, -0.668, 20.93], [5.945, 7.937, 24.754], [9.701, 8.534, 17.212], [0.775, 0.296, 20.622], [9.537, 6.844, 21.013], [4.196, 1.539, 24.32], [7.812, 6.287, 16.031], [4.18, 0.31, 20.584], [4.675, 4.063, 18.916], [0.422, -0.282, 14.915], [4.198, 3.009, 22.929], [7.698, 3.008, 22.938], [4.608, 3.442, 16.78], [2.454, 5.496, 24.702], [6.343, 2.627, 17.448], [0.695, 3.012, 22.941], [7.695, 1.535, 24.324], [2.762, 1.522, 19.788], [5.904, 9.52, 21.104], [9.445, 5.495, 24.709], [4.32, 5.347, 20.53], [10.72, -0.148, 16.804], [0.852, 1.728, 17.243], [0.451, 5.424, 15.981], [2.479, 4.643, 21.099], [2.449, 2.688, 24.75], [7.699, 0.282, 22.738], [2.528, 8.365, 18.78], [4.204, 5.537, 22.744], [0.688, 0.286, 22.743], [3.914, 7.048, 19.541], [5.948, 4.126, 23.226], [0.693, 8.257, 22.944], [7.698, 5.535, 22.747], [7.978, 1.728, 19.285], [4.194, 8.257, 22.937], [9.443, 2.686, 24.758], [9.768, 8.05, 19.293], [0.575, 5.43, 20.579], [4.197, 6.788, 24.33], [7.264, 0.785, 17.473], [0.695, 6.79, 24.337], [9.445, 4.127, 23.234], [5.7, -0.149, 16.668], [5.947, 0.243, 24.69], [7.696, 6.787, 24.334], [4.194, 0.282, 22.738], [0.937, 4.331, 18.952], [7.698, 8.254, 22.939], [5.947, 5.493, 24.703], [5.844, 8.104, 19.32], [0.694, 1.539, 24.328], [5.779, 1.543, 20.506], [5.946, 9.371, 23.221], [0.698, 5.538, 22.752], [9.443, 7.938, 24.762], [2.444, 9.374, 23.226], [5.943, 2.685, 24.75], [6.526, 3.216, 19.432], [2.467, 9.658, 21.075], [5.98, 6.648, 20.82], [7.633, 4.835, 19.193], [2.444, 0.247, 24.694], [9.444, 9.375, 23.227], [7.512, 0.287, 20.588], [2.448, 4.128, 23.228], [10.117, 7.652, 14.744], [9.442, 0.244, 24.701], [4.514, 5.448, 16.198], [6.016, 4.221, 21.161], [10.787, 1.98, 19.852], [2.295, 7.04, 17.288], [5.076, 3.012, 14.819], [3.932, 0.482, 14.3], [6.046, 6.068, 13.828], [7.176, -0.679, 18.878], [9.534, 6.706, 16.423], [7.803, 7.563, 19.612], [7.841, 5.891, 20.704], [2.482, 1.444, 11.721], [2.12, 7.63, 10.583], [2.586, 3.889, 17.052], [4.259, 9.557, 19.014], [5.923, 7.42, 17.488], [8.91, 0.605, 16.598], [5.782, 7.071, 15.63], [1.617, 2.647, 18.608], [9.752, 6.309, 18.28], [5.231, 1.634, 13.629], [10.324, 9.032, 13.541], [1.164, 7.289, 19.858], [8.545, 9.643, 13.199], [3.94, -0.211, 16.126], [2.374, 9.646, 17.028], [1.451, 5.755, 12.102], [2.327, 5.579, 16.193], [0.702, 9.669, 18.947], [3.729, 1.569, 16.865]]}, "run_times": ["melt and quench of 2 cells with the learned potential PET-MAD, 64 runs (172 atoms): 2,169 to 5,211 s each on 4 vCPUs (AMD EPYC, Intel Xeon).", "r²SCAN relaxation, 128 runs (172 atoms): 123 to 933 s each on 16 vCPUs (AMD EPYC, Intel Xeon).", "HSE06 single point, 4 runs (172 atoms): 501 to 856 s each on 16 vCPUs (AMD EPYC, Intel Xeon)."]}